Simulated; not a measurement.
{"formula": "Sc2ZrSi2", "space_group": "P4/mbm", "property": "a calculation that gave no result", "of": {"calculation": "magnetocrystalline anisotropy", "settings": {"functional": "r2SCAN", "self-consistent": false}}, "method": {"name": "magnetocrystalline anisotropy, for the crystal as relaxed in r²SCAN", "program": "dft"}, "caution": "The crystal's structure or ground state is in some doubt; see the notes after the results.", "structure": {"cell": {"a": 7.116, "c": 3.782}, "sites": [["Sc", "4g", 0.1745, 0.6745, 0], ["Zr", "2b", 0, 0, 0.5], ["Si", "4h", 0.377, 0.877, 0.5]], "relaxed_in": "r²SCAN", "starting_structure": "a calculated one from the Alexandria database"}, "ground_state": {"method": "r²SCAN", "program": "dft", "energy_above_hull_meV_per_atom": 110, "magnetic_order": "antiferromagnetic"}, "notes_on_the_results": {"notes": ["The anisotropy is not settled, since the spins' response to spin–orbit coupling could not be solved.", "The remaining notes are on the crystal's structure and ground state.", "DFT often gives a metal weak moments that the real one lacks, so this one's may not be real."]}, "run_times": {"this_calculation": ["r²SCAN single point with force-theorem magnetic anisotropy, stopped by an error (10 atoms, 250 k-points, spin-polarised): 61 s on 16 vCPUs (Intel Xeon)."]}}